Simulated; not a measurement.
{"formula": "CaSnO3", "space_group": "Imma", "property": "dielectric response", "method": {"name": "r²SCAN perturbation theory, at 0 K", "program": "dft", "known_error": "In our tests against measurements, in r²SCAN, electronic permittivities of main-group and closed-shell compounds were typically 4% too high (65 crystals)."}, "notes": ["The indices and the reflectance, at normal incidence, hold well below the gap and above the vibrations, and the polarisability is by Clausius and Mossotti's relation. A single permittivity is a mean over directions, and the single index and the reflectance follow from the mean electronic permittivity. The principal indices are listed lowest first, and the birefringence is their spread.", "Tensors have x along a and y in the plane of a and b, and a Born tensor is that of the atom at its site's listed position, with a row for each direction of the field. An element's sites are numbered in the structure's order.", "The listed frequencies are harmonic, at Γ and transverse, with each degenerate set given once. Stability away from Γ wasn't calculated.", "The values leave out spin–orbit coupling.", "The remaining notes are on the crystal's structure and ground state.", "The gap in r²SCAN is typically 20 to 30% too narrow, by our tests."], "caution": "Some of these results are doubtful; see the notes after them.", "structure": {"cell": {"a": 5.64, "b": 7.916, "c": 5.608}, "sites": [["Ca", "4e", 0, 0.25, 0.4782], ["Sn", "4a", 0, 0, 0], ["O", "4e", 0, 0.25, 0.8907], ["O", "8g", 0.25, 0.0618, 0.25]], "relaxed_in": "r²SCAN", "starting_structure": "a calculated one from the Open Quantum Materials Database"}, "values": {"static_permittivity": null, "electronic_permittivity": 3.9, "ionic_permittivity": null, "refractive_index": 1.98, "principal_refractive_indices": [1.967, 1.975, 1.985], "birefringence": 0.018, "reflectance_below_the_gap": 0.107, "electronic_polarisability_Å3_per_formula_unit": 7.35, "static_permittivity_tensor": null, "electronic_permittivity_tensor": [[3.87, 0, 0], [0, 3.9, 0], [0, 0, 3.94]], "born_charges_e": [{"site": "Ca", "mean": 2.45, "tensor": [[2.46, 0, 0], [0, 2.31, 0], [0, 0, 2.58]]}, {"site": "Sn", "mean": 4.21, "tensor": [[4.16, 0, 0], [0, 4.27, -0.31], [0, 0.51, 4.19]]}, {"site": "O1", "mean": -2.22, "tensor": [[-1.67, 0, 0], [0, -2.93, 0], [0, 0, -2.06]]}, {"site": "O2", "mean": -2.22, "tensor": [[-2.47, 0, -0.61], [0, -1.83, 0], [-0.55, 0, -2.36]]}], "infrared_active_frequencies_cm-1": [50, 198, 230, 235, 246, 252, 272, 316, 329, 400, 611, 642, 685], "permittivity_that_each_adds": null, "other_optical_frequencies_cm-1": [106, 117, 209, 231, 238, 258, 312, 335, 398, 400, 458, 500, 530, 753], "highest_polar_longitudinal_frequency_cm-1": 766}, "ground_state": {"method": "r²SCAN", "program": "dft", "energy_above_hull_meV_per_atom": 30, "magnetic_order": "none"}, "notes_on_the_results": {"notes": ["The static permittivity is too unsure to count as a result. It rests on a polar vibration so soft, at 50 cm⁻¹, that a small error in the forces would change it by more than a fifth. As calculated, the static permittivity would be 97.7 along a, 14.1 along b and 11.6 along c, with a mean of 41.1. The polar vibrations' mean frequency, weighted by what each adds and taken over inverse squares, is only roughly 56 cm⁻¹.", "The lowest optical vibration's kinetic energy is 59% O and 40% Ca, and the highest one's 100% O.", "The structure's symmetry forbids piezoelectricity.", "The remaining notes are on the crystal's structure and ground state.", "The crystal lies 30 meV per atom above another structure of this formula, a measured one (COD 9015404) in space group Pnma."]}, "run_times": {"this_property": ["r²SCAN DFPT Γ-point phonons, permittivity and Born charges with their ground state (10 atoms, 4×4×4 k-mesh, further k-points of its own for the field's response): 13 s on 16 vCPUs (AMD EPYC).", "r²SCAN DFPT Γ-point phonons with their ground state (10 atoms, 300 k-points): 23 s on 16 vCPUs (AMD EPYC).", "Together these used 9.6 vCPU-minutes."]}}